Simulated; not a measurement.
{"formula": "C8H16N4S2", "space_group": "C2/c", "property": "Bader charges", "method": {"name": "r²SCAN+rVV10, with Bader's analysis of the density", "program": "our DFT code", "known_error": "In our tests on over 100 crystals, our DFT code's and VASP's mean charges of an element differed by 0.01 e in the median, and by about 0.3 e at most, in perchlorates, where our DFT code's match a calculation with all the electrons."}, "notes": ["Sites are numbered by element in the order of the structure's list, and are given only where an element's atoms differ by 0.05 e or more.", "A Bader charge is not an oxidation state: in a salt it's usually smaller, and in an alloy it also counts how the atoms share the space.", "Our own script averages the atoms' charges, and gives any maximum of the density on a bond between two like atoms of a non-metal or metalloid to those atoms."], "caution": "The crystal's structure or ground state is in some doubt; see the notes after the results.", "structure": {"cell": {"a": 15.602, "b": 5.985, "c": 11.95, "beta": 103.72}, "sites": [["C", "8f", 0.023, 0.1346, 0.3748], ["C", "8f", 0.0384, 0.2021, 0.7192], ["C", "8f", 0.0903, 0.1551, 0.2987], ["C", "8f", 0.2144, 0.2529, 0.0343], ["H", "8f", 0.0059, 0.2974, 0.4045], ["H", "8f", 0.0216, 0.2987, 0.6393], ["H", "8f", 0.0494, 0.0311, 0.4503], ["H", "8f", 0.0984, 0.2741, 0.7738], ["H", "8f", 0.0992, 0.3284, 0.2751], ["H", "8f", 0.155, 0.0902, 0.3428], ["H", "8f", 0.1493, 0.0468, 0.125], ["H", "8f", 0.2373, 0.0711, 0.5689], ["N", "8f", 0.0587, 0.0285, 0.191], ["N", "8f", 0.2013, 0.0635, 0.0833], ["S", "8f", 0.1583, 0.4878, 0.0437]], "relaxed_in": "r²SCAN+rVV10", "starting_structure": "a measured one from the Crystallography Open Database"}, "values": {"mean_charges_e": {"C": 0.31, "H": 0.14, "N": -1.19, "S": 0.0}, "charges_of_unlike_sites_e": {"H1": 0.04, "H2": 0.03, "H3": 0.02, "H4": 0.02, "H5": 0.03, "H6": 0.02, "H7": 0.53, "H8": 0.46, "N1": -1.06, "N2": -1.32}, "mean_basin_volumes_Å3": {"C": 7.9, "H": 5.5, "N": 13.2, "S": 31.1}}, "ground_state": {"method": "r²SCAN+rVV10", "program": "our DFT code", "energy_above_hull_meV_per_atom": 175, "magnetic_order": "none"}, "notes_on_the_results": {"notes": ["The remaining notes are on the crystal's structure and ground state.", "Its volume ends 8% smaller than in the measured structure from which it began. The calculation leaves out thermal and zero-point expansion.", "In our tests on crystals of molecules, so narrow a gap in r²SCAN+rVV10 was typically 25 to 40% narrower than HSE06's, which may itself be too narrow."]}, "run_times": {"this_property": ["Our DFT code, r²SCAN+rVV10 single point with Bader charges (60 atoms, 100 k-points): 27 s on 16 vCPUs (AMD EPYC)."]}}